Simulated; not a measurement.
{"material": "amorphous SiO₂/largely crystalline HfO₂ with an oxide layer of 50% Pm and 50% Zr, at 3.6×10¹⁴ cations/cm²", "family": "thinner and thicker dipole layers between amorphous silica and largely crystalline hafnia", "design": {"dopant": "Pm", "codopant": "Zr", "share": 50, "cations": 4}, "added_cations_1e14_per_cm2": {"Pm": 1.81, "Zr": 1.81}, "method": "Learned potentials made this structure. NEP89 quenched the two films, and PET-MAD relaxed them, and then, with every mass set to 25 u, melted the middle of the stack at 5000 K, held it at 3200 K for 4.5 ps, cooled it to 1400 K in 9 ps and then to 100 K, and relaxed it. r²SCAN in our DFT code at 500 eV (PAW, Γ point, dipole correction) then relaxed it for up to 12 steps, towards 0.12 eV/Å. Atoms tagged 0 stayed where the potentials put them, and those tagged 2 moved as one body. The undoped stacks' and crystalline oxides' values were calculated beforehand in our DFT code, with the same PAW files. A threshold shift is the vacuum step of a blank, which is the same stack with a layer of HfO₂, less this stack's. The learned potential is poor for open 4f shells, so it melted La in place of Pm, and only the DFT relaxation tells the two apart. There Pm is trivalent, with its 4f electrons held in the core, so their levels are left out of the gap. The blank's layer has as many cations as this one. What HSE06 adds to the blank is taken from a blank with eight. No cell was tested for whether bonds still join the silica to the hafnia.", "check_against_measurements": "At this dose the method failed its check. With La, Al and Y, mean shifts from the blank were 0.165 V off, where predicting no shift gives 0.166, though the three came out in the measured order. From the stack with no layer, which wasn't the check's zero, they were 0.05 V off. The measured values were interpolated or scaled from other doses, and the other elements and quantities are unchecked at this one. No measured shift was compared for Pm. No measured shift was compared for Zr.", "limits": "There is no silicon channel, gate metal or fixed charge, and the layer was put at the interface by hand. The potentials have no explicit long-range electrostatics. PET-MAD's energies favour large dipoles more than r²SCAN's do, so it probably exaggerates differences between layers. The slab's free faces can set its gap. The melt's height is fixed by an assumed volume for each oxide, which the added thickness mostly repeats.", "note": "This is one small glass. Its step scatters from glass to glass by 0.6 to 1.2 V, depending on the layer, so only the mean of many is a prediction. A state's shares are as our DFT code divides it among the atoms, and another division would give other shares.", "caution": "Some of these results are doubtful; see the notes after them.", "zero_of_the_shifts": "The blank only adds HfO₂ to HfO₂, which should shift nothing, yet its vacuum step lies 0.21 ± 0.05 V from that of the stack with no layer, for an unknown cause. So the zero of these shifts is unsure by about that much, and those from the blank were mostly more negative than the measured ones.", "threshold_shift_of_all_cells_V": {"mean": -0.258, "standard_error": 0.069, "cells": 127, "mean_from_the_stack_with_no_layer": -0.045}, "r2SCAN": {"vacuum_step_hafnia_less_silica_eV": -1.035, "slab_gap_eV": 4.15, "highest_filled_state_shares": {"O": 0.94, "Si": 0.0, "Hf": 0.06, "Pm": 0.0, "Zr": 0.0}, "lowest_empty_state_shares": {"O": 0.35, "Si": 0.01, "Hf": 0.11, "Pm": 0.01, "Zr": 0.52}, "threshold_shift_V": -0.507, "largest_force_left_eV_per_angstrom": 0.075, "dopants": {"Pm": {"effective_coordination_number": 4.74, "oxygen_bond_angstrom": 2.338, "share_of_its_oxygens_on_Si": 0.44, "share_of_its_oxygens_on_Hf": 0.67}, "Zr": {"effective_coordination_number": 5.42, "oxygen_bond_angstrom": 2.086, "share_of_its_oxygens_on_Si": 0.27, "share_of_its_oxygens_on_Hf": 0.82}}, "Si_O_Si_bridges": 44, "oxygens_on_one_Si": 8, "O_O_bonds": 0}, "structure_from_the_learned_potentials": {"cell_angstrom": [10.5, 10.5, 28.0], "elements": "O Si Si Si O O O Si O O O O O O O Si O O Si Si O O Si O O Si O O Si O Si O Si O Si O O O Si O O O O O Si Si O O O Si O O O O Si O O Si O O O O O Si O Si O Si Si Si O O O O O Hf O Hf O O Hf Hf Hf Hf Hf O O O Hf O O O O Hf O Hf O O O O O O O O O O O O O Hf O Hf Hf O Hf Hf O O O O Hf Hf O O O Hf O O Hf O Hf Hf Hf O O O Hf O O O O Hf O O Pm Pm Zr O Zr O O O O O O", "tags": "11101010011010101100010010001110100001111110111101101010100001010011101011112111111121212122222122121222122212212221111121112221112222112212212111111111111", "positions_angstrom": [[9.907, 6.473, 12.964], [6.69, 9.503, 10.475], [2.078, 8.782, 11.106], [6.634, 8.382, 7.453], [2.141, 3.313, 10.721], [3.826, 2.789, 8.768], [6.965, 8.045, 11.282], [9.465, 2.589, 8.22], [0.504, 2.255, 7.757], [8.612, 8.35, 14.448], [0.377, 4.066, 12.511], [0.215, 10.23, 7.714], [5.398, 10.129, 11.158], [9.564, 5.928, 6.033], [7.798, 0.236, 10.56], [0.152, 10.073, 6.079], [1.233, 1.539, 12.392], [8.802, 5.846, 15.3], [8.408, 1.641, 5.784], [4.251, 2.934, 7.228], [5.741, 6.997, 7.455], [2.729, 10.3, 10.922], [5.97, 5.375, 7.376], [7.142, 5.053, 6.312], [6.813, 5.278, 11.269], [5.689, 0.572, 6.046], [8.088, 7.968, 6.909], [10.138, 7.206, 8.344], [1.225, 0.416, 11.271], [0.101, 5.918, 10.571], [6.023, 4.278, 10.273], [8.391, 1.663, 7.419], [3.07, 4.056, 9.642], [6.766, 9.087, 8.895], [2.854, 0.858, 6.091], [1.548, 0.157, 5.419], [4.211, 0.313, 5.376], [0.801, 1.007, 9.866], [0.918, 6.517, 9.313], [3.585, 7.921, 16.949], [4.416, 4.582, 10.407], [8.248, 2.168, 14.999], [2.868, 3.295, 13.276], [4.683, 4.481, 6.929], [0.484, 5.635, 12.121], [3.366, 6.805, 12.847], [2.094, 5.941, 12.288], [9.058, 2.44, 9.793], [3.076, 2.492, 6.166], [8.734, 6.818, 14.009], [1.87, 7.768, 9.86], [6.43, 4.784, 8.811], [2.09, 5.29, 8.982], [9.149, 4.119, 7.824], [6.435, 6.684, 11.983], [2.651, 0.53, 7.702], [2.95, 8.309, 12.37], [9.586, 7.378, 6.81], [9.504, 0.503, 5.385], [8.792, 3.213, 5.385], [6.974, 1.133, 5.195], [6.519, 2.739, 10.569], [6.045, 9.573, 6.54], [7.918, 1.847, 10.787], [5.433, 1.809, 7.082], [8.686, 4.574, 6.33], [0.618, 9.424, 11.572], [8.419, 1.163, 13.72], [1.66, 3.106, 12.26], [1.196, 0.878, 8.336], [9.778, 0.328, 13.811], [10.424, 8.464, 5.913], [7.11, 5.249, 17.373], [5.051, 10.211, 19.12], [1.377, 2.419, 18.938], [10.388, 9.612, 15.313], [10.205, 1.214, 20.99], [3.556, 3.578, 15.147], [5.051, 7.724, 19.065], [3.472, 6.836, 14.423], [4.864, 1.166, 17.695], [10.277, 3.571, 18.664], [10.094, 9.19, 18.639], [6.698, 9.133, 18.632], [6.705, 4.993, 22.378], [9.925, 8.166, 16.923], [4.956, 8.945, 22.743], [5.029, 2.458, 19.17], [4.957, 7.577, 21.272], [4.806, 4.992, 15.895], [3.201, 3.742, 20.792], [6.705, 6.46, 20.984], [10.208, 3.742, 20.795], [10.205, 4.991, 22.381], [3.203, 1.213, 20.987], [8.391, 1.384, 17.123], [4.952, 3.696, 22.743], [1.458, 8.941, 22.744], [4.771, 9.495, 14.552], [10.204, 6.461, 20.988], [10.057, 5.428, 18.128], [1.457, 3.695, 22.755], [1.454, 0.884, 22.805], [8.455, 0.888, 22.804], [6.174, 10.341, 16.902], [8.451, 6.139, 22.802], [6.712, 3.74, 20.795], [4.956, 0.886, 22.797], [4.947, 5.104, 18.738], [4.956, 2.327, 21.271], [6.712, 8.99, 20.789], [1.639, 1.588, 16.924], [1.454, 7.576, 21.27], [1.454, 6.138, 22.802], [8.456, 7.578, 21.27], [2.925, 8.673, 15.186], [7.034, 0.226, 13.686], [8.426, 7.797, 19.066], [8.422, 2.779, 19.071], [1.432, 8.313, 19.076], [10.205, 10.238, 22.375], [3.327, 8.991, 18.723], [2.944, 0.259, 17.918], [8.432, 10.258, 15.971], [3.207, 6.462, 20.988], [6.707, 10.242, 22.374], [10.207, 8.991, 20.788], [8.309, 10.426, 18.675], [6.45, 3.824, 18.74], [6.728, 7.805, 16.86], [1.454, 2.329, 21.279], [8.457, 2.331, 21.277], [3.204, 10.238, 22.374], [8.46, 3.696, 22.754], [0.126, 0.112, 17.32], [1.086, 8.161, 14.724], [3.204, 4.99, 22.379], [6.709, 1.212, 20.984], [6.606, 2.49, 17.132], [4.957, 6.138, 22.805], [8.458, 8.945, 22.745], [5.166, 6.386, 17.34], [3.204, 8.99, 20.787], [5.293, 2.805, 14.142], [4.758, 0.782, 12.96], [6.935, 4.061, 15.009], [8.759, 6.56, 17.256], [1.821, 0.012, 15.418], [6.806, 9.328, 15.209], [8.315, 2.082, 12.35], [4.835, 6.582, 12.21], [7.202, 6.479, 13.43], [10.015, 2.522, 16.988], [1.822, 3.408, 16.07], [3.752, 1.888, 16.209]]}, "structure_after_r2SCAN": {"cell_angstrom": [10.5, 10.5, 28.0], "elements": "O Si Si Si O O O Si O O O O O O O Si O O Si Si O O Si O O Si O O Si O Si O Si O Si O O O Si O O O O O Si Si O O O Si O O O O Si O O Si O O O O O Si O Si O Si Si Si O O O O O Hf O Hf O O Hf Hf Hf Hf Hf O O O Hf O O O O Hf O Hf O O O O O O O O O O O O O Hf O Hf Hf O Hf Hf O O O O Hf Hf O O O Hf O O Hf O Hf Hf Hf O O O Hf O O O O Hf O O Pm Pm Zr O Zr O O O O O O", "tags": "11101010011010101100010010001110100001111110111101101010100001010011101011112111111121212122222122121222122212212221111121112221112222112212212111111111111", "positions_angstrom": [[9.901, 6.41, 12.958], [6.722, 9.508, 10.476], [2.082, 8.763, 11.126], [6.634, 8.382, 7.453], [2.146, 3.308, 10.717], [3.826, 2.789, 8.768], [7.01, 8.052, 11.268], [9.465, 2.589, 8.22], [0.504, 2.255, 7.757], [8.681, 8.246, 14.492], [0.418, 4.03, 12.535], [0.215, 10.23, 7.714], [5.446, 10.143, 11.181], [9.564, 5.928, 6.033], [7.838, 0.23, 10.541], [0.152, 10.073, 6.079], [1.242, 1.52, 12.388], [8.749, 5.709, 15.264], [8.408, 1.641, 5.784], [4.251, 2.934, 7.228], [5.741, 6.997, 7.455], [2.75, 10.265, 10.92], [5.97, 5.375, 7.376], [7.142, 5.053, 6.312], [6.844, 5.294, 11.25], [5.689, 0.572, 6.046], [8.088, 7.968, 6.909], [10.138, 7.206, 8.344], [1.254, 0.398, 11.271], [0.116, 5.881, 10.569], [6.053, 4.272, 10.281], [8.391, 1.663, 7.419], [3.086, 4.053, 9.652], [6.766, 9.087, 8.895], [2.854, 0.858, 6.091], [1.548, 0.157, 5.419], [4.211, 0.313, 5.376], [0.828, 0.994, 9.868], [0.924, 6.503, 9.316], [3.685, 7.82, 16.953], [4.44, 4.54, 10.429], [8.325, 2.104, 15.023], [2.937, 3.239, 13.251], [4.683, 4.481, 6.929], [0.501, 5.591, 12.12], [3.394, 6.774, 12.814], [2.11, 5.916, 12.276], [9.088, 2.437, 9.796], [3.076, 2.492, 6.166], [8.718, 6.723, 13.998], [1.869, 7.75, 9.88], [6.43, 4.784, 8.811], [2.115, 5.289, 8.981], [9.149, 4.119, 7.824], [6.451, 6.697, 11.956], [2.651, 0.53, 7.702], [2.928, 8.286, 12.411], [9.586, 7.378, 6.81], [9.504, 0.503, 5.385], [8.792, 3.213, 5.385], [6.974, 1.133, 5.195], [6.574, 2.746, 10.589], [6.045, 9.573, 6.54], [7.958, 1.833, 10.796], [5.433, 1.809, 7.082], [8.686, 4.574, 6.33], [0.626, 9.416, 11.581], [8.496, 1.111, 13.736], [1.702, 3.074, 12.262], [1.196, 0.878, 8.336], [9.844, 0.256, 13.839], [10.424, 8.464, 5.913], [7.174, 5.155, 17.392], [5.15, 10.106, 19.136], [1.481, 2.315, 18.935], [10.478, 9.511, 15.318], [10.314, 1.099, 21.006], [3.637, 3.49, 15.128], [5.152, 7.617, 19.084], [3.576, 6.76, 14.386], [4.947, 1.063, 17.711], [10.371, 3.455, 18.676], [10.198, 9.06, 18.642], [6.802, 9.033, 18.658], [6.814, 4.878, 22.394], [10.001, 8.052, 16.922], [5.066, 8.83, 22.759], [5.15, 2.348, 19.186], [5.066, 7.462, 21.288], [4.871, 4.89, 15.924], [3.31, 3.628, 20.808], [6.814, 6.346, 21.0], [10.318, 3.627, 20.811], [10.314, 4.876, 22.397], [3.312, 1.098, 21.003], [8.476, 1.28, 17.143], [5.061, 3.581, 22.759], [1.567, 8.827, 22.76], [4.86, 9.446, 14.572], [10.313, 6.346, 21.004], [10.114, 5.299, 18.094], [1.566, 3.58, 22.771], [1.563, 0.769, 22.821], [8.564, 0.773, 22.82], [6.298, 10.275, 16.931], [8.56, 6.025, 22.818], [6.821, 3.625, 20.811], [5.065, 0.771, 22.813], [5.041, 5.002, 18.768], [5.065, 2.212, 21.287], [6.822, 8.875, 20.805], [1.738, 1.484, 16.922], [1.564, 7.461, 21.286], [1.563, 6.023, 22.818], [8.565, 7.464, 21.286], [3.015, 8.569, 15.193], [7.118, 0.163, 13.726], [8.528, 7.668, 19.073], [8.521, 2.659, 19.085], [1.538, 8.195, 19.087], [10.314, 10.124, 22.391], [3.428, 8.879, 18.737], [3.05, 0.141, 17.92], [8.535, 10.159, 15.992], [3.316, 6.347, 21.004], [6.816, 10.127, 22.39], [10.316, 8.876, 20.804], [8.421, 10.305, 18.686], [6.544, 3.727, 18.772], [6.818, 7.716, 16.876], [1.563, 2.214, 21.295], [8.566, 2.216, 21.293], [3.313, 10.123, 22.39], [8.569, 3.581, 22.77], [0.245, -0.024, 17.331], [1.176, 8.043, 14.763], [3.313, 4.876, 22.395], [6.818, 1.098, 21.0], [6.701, 2.433, 17.131], [5.066, 6.023, 22.821], [8.568, 8.83, 22.761], [5.253, 6.28, 17.368], [3.313, 8.875, 20.803], [5.378, 2.726, 14.168], [4.936, 0.701, 13.059], [6.979, 3.918, 15.185], [8.831, 6.454, 17.241], [1.915, -0.085, 15.404], [6.899, 9.237, 15.245], [8.381, 2.02, 12.361], [4.841, 6.628, 12.108], [7.174, 6.498, 13.422], [10.116, 2.388, 17.014], [1.897, 3.287, 16.035], [3.851, 1.812, 16.229]]}, "notes_on_the_results": {"known_limit": "Where our DFT code holds a lanthanide's 4f shell in the core, it uses pslibrary's PAW files with an added f projector. That projector was set by agreement with VASP, so a repeat in VASP isn't wholly independent. "}, "run_times": ["melt and quench of 2 cells with the learned potential PET-MAD, 64 runs (155 atoms): 2,363 to 4,359 s each on 4 vCPUs (AMD EPYC, Intel Xeon).", "r²SCAN relaxation in our DFT code, 127 runs (155 atoms): 109 to 729 s each on 16 vCPUs (AMD EPYC, Intel Xeon).", "HSE06 single point in our DFT code, 4 runs (155 atoms): 402 to 594 s each on 16 vCPUs (AMD EPYC)."]}